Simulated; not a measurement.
{"film": "amorphous In–Ga–Zn oxide (In:Ga:Zn = 2:1:3)", "defect": "an oxygen vacancy", "method": "Plane-wave PAW DFT in VASP 6.6.1, with the potentials In_d, Ga_d_GW, Zn, O and H, at 450 eV, in a periodic amorphous cell of about 72 metal atoms, made self-consistent at the one k-point (¼, ¼, ¼). Each run begins with a rough one in PBEsol, which in a charged cell gives a BRMIX warning, as it starts from neutral atoms. Every run is a single point at a structure that r²SCAN relaxed in our DFT code, in a cell that a learned potential had quenched. A defect's structure is a minimum from a search about one site. It needn't be the lowest there, nor its charge the stable one. The cell has one defect for about 100 O, and a uniform background cancels any charge. Its O are matched to the perfect film's by the least movement, which also names any vacant site, and a distance from the defect is from the nearest of that site and its H. r²SCAN and LAK are meta-GGAs, and HSE06 is a screened hybrid. A quadrupole coupling, as NMR sees it, is C_Q = eQV_zz/h, where V_zz is the largest principal value in size of the electric field gradient at the nucleus, with the atoms at rest and no spin. η is that tensor's asymmetry, from 0 to 1, and near 1 the sign of C_Q means little. Q is 2.85783 for ²H, −25.58 for ¹⁷O, 772 for ¹¹⁵In, 107 for ⁷¹Ga and 122 for ⁶⁷Zn, in mb (Pyykkö, Mol. Phys. 116, 1328, 2018), the last good to 8%. The cores are frozen, so their polarisation is left out. The atoms described are any H, any hydroxyl's O, the nearest metal to any H on metal and, where electrons are trapped, the nearby metal or pair of metals whose spheres gain most s electrons in r²SCAN. Beside an H, those must also match the metals that hold the electrons in our DFT code. If that leaves no O or no metal, the most changed one is added, which is that within 4 Å whose 1s level the defect moves most, up or down. In, Ga and Zn count as bonded to O within 2.65, 2.35 and 2.5 Å, and to H within 2.45, 2.2 and 2.25, and H to O within 1.3.", "film's_making": "The film is modelled by 7 cubic, periodic and stoichiometric cells of 162 atoms, with no surface and no hydrogen of their own. A learned potential cooled each from a melt, at 10 K/ps from 1,900 to 700 K, at no pressure. 3 more of this film's cells were dropped for beginning to crystallise. r²SCAN relaxed the cells to zero pressure, though a cube keeps a shear stress of about 1 GPa, and aged them: it put a vacancy (neutral, and +2) or a proton at each O, or a hydride beside each metal atom, relaxed, undid that and relaxed again, and kept any form that was over 0.04 eV lower with no O–O or metal–metal bond. A wider search can still find lower ones. A sputtered or ALD film isn't made so, and its structure may differ.", "known_errors": "Against PySCF's r²SCAN with all electrons in 11 small molecules, the gradients at In, Ga and Zn were on average 10 to 12% too small with the usual potentials, and 2 to 4% with semicore ones, which free the next s and p shells. With either they were about 4% too small at O, and 3% too large at H. In four cells of amorphous InGaZnO₄, semicore potentials raised In's by 10%, Ga's by 9% and Zn's by 4%. No value here is corrected for that. In five defects' cells with the usual potentials, a cutoff of 600 eV or four k-points moved an element's in r²SCAN by under 1% on average. No larger cell was tried, and no second code has repeated a film.", "lab_check": "Against seven measured couplings of Zn, Ga and O in crystalline oxides and hydroxides, r²SCAN's median miss was 20%, which misses our bar of 15%, LAK's 20% and HSE06's 18%. r²SCAN's were 20 to 26% too small at three Ga, 43% at the one Zn, and up to 17% too large at three O. With semicore potentials, which we tried afterwards, its median miss was 18%. We found none at In or H, or in a film.", "series": "Quadrupole couplings: oxygen vacancies in amorphous In–Ga–Zn oxide (In:Ga:Zn = 2:1:3)", "cell": {"name": "cell 7, site 115", "atoms_with_no_defect": "In24 Ga12 Zn36 O90", "side_Å": 12.76, "film's_density_g/cm³": 6.06}, "charge": "+2", "metals_about_the_vacant_site_in_the_perfect_film": "In2Zn", "atoms_within_4_Å_of_the_defect_or_described_below,_by_their_numbers_in_this_cell,_xyz_in_Å": "the vacant site: 0.00 0.00 0.00; Zn 70: 0.33 -1.88 -1.26; In 17: -0.49 1.36 -1.83; O 131: 1.50 -1.83 0.36; O 142: -0.86 -0.68 -2.48; O 95: -2.39 1.10 -1.03; In 1: 2.68 -0.18 0.91; O 76: 1.62 1.27 -2.11; In 19: -2.86 0.54 0.92; O 88: -0.12 3.04 -0.51; In 4: -0.12 -0.52 3.15; O 79: -2.95 -1.49 0.07; O 101: -2.07 -0.24 2.64; O 112: 2.59 1.93 0.95; Ga 30: 1.23 3.12 0.75; O 110: -0.50 -2.62 2.18; Zn 52: -2.76 -0.89 -1.87; O 125: 1.66 -1.57 -2.61; O 106: 1.96 -0.21 2.92; O 89: -0.73 -3.41 -0.90; Zn 49: -1.83 -3.08 0.63; O 118: -2.30 2.44 1.60; Ga 32: 1.11 -3.23 1.52; Zn 67: 2.92 -0.12 -2.56; O 82: 3.84 -0.19 -0.84", "nuclei": [{"nucleus": "¹⁷O of atom 142", "is": "the most changed O within 4 Å", "neighbours_(and_how_many_O_each_metal_has)": "Zn at 1.98 Å (4 O), Zn at 2.00 Å (5 O), Zn at 2.08 Å (4 O), In at 2.18 Å (5 O)", "from_the_defect_Å": 2.71, "in_the_perfect_film": "Zn at 1.94 Å (4 O), Zn at 2.00 Å (5 O), Zn at 2.04 Å (4 O), Zn at 2.17 Å (5 O)", "moved_from_there_Å": 0.65, "in_the_perfect_film_in_r²SCAN": {"C_Q_MHz": 3.46, "η": 0.44}, "C_Q_MHz": {"r²SCAN": 1.92, "LAK": 1.86, "HSE06": 2.01}, "η": {"r²SCAN": 0.47, "LAK": 0.56, "HSE06": 0.4}}, {"nucleus": "¹¹⁵In of atom 1", "is": "the most changed metal within 4 Å", "neighbours": "O at 2.10, 2.10, 2.11, 2.14 and 2.28 Å; nearest metal In at 3.11 Å", "from_the_defect_Å": 2.84, "in_the_perfect_film": "O at 2.09, 2.11, 2.14, 2.17 and 2.19 Å; nearest metal Zn at 3.07 Å", "moved_from_there_Å": 0.78, "in_the_perfect_film_in_r²SCAN": {"C_Q_MHz": 147, "η": 0.66}, "C_Q_MHz": {"r²SCAN": 328, "LAK": 323, "HSE06": 343}, "η": {"r²SCAN": 0.31, "LAK": 0.32, "HSE06": 0.31}}], "other_atoms_within_4_Å": {"columns": "the atom (and its neighbours), its distance from the defect in Å, C_Q in MHz in the perfect film in r²SCAN, the same here in r²SCAN, LAK and HSE06, and η here in r²SCAN", "rows": ["Zn 70 (4 O, was 5 O) 2.28 -19.6 32.2 32.8 32.5 0.61", "In 17 (5 O) 2.33 251 -196 -193 -208 0.95", "O 131 (InGaZn, was In2GaZn) 2.39 -3.83 4.74 4.40 4.95 0.74", "O 95 (In2Zn2) 2.83 2.92 4.06 3.93 4.17 0.61", "O 76 (In2Zn) 2.95 3.61 4.35 4.04 4.59 0.69", "In 19 (5 O) 3.05 396 277 274 292 0.40", "O 88 (InGaZn2) 3.08 -2.35 2.46 2.38 2.55 0.68", "In 4 (5 O) 3.19 -302 -248 -246 -266 0.41", "O 79 (InZn3) 3.31 -1.68 -1.60 -1.50 -1.69 0.88", "O 101 (In2Zn) 3.36 5.27 5.73 5.37 5.97 0.76", "O 112 (InGaZn, was InGaZn2) 3.36 3.30 4.76 4.54 4.90 0.57", "Ga 30 (4 O) 3.44 -15.5 15.2 15.1 15.8 0.76", "O 110 (InGaZn2) 3.45 1.83 1.94 1.85 2.01 0.24", "Zn 52 (5 O) 3.45 7.7 -8.5 -8.7 -8.8 0.53", "O 125 (Zn4) 3.47 -1.61 -2.17 -2.11 -2.23 0.70", "O 106 (In3Zn) 3.52 3.27 -3.16 -2.99 -3.34 0.77", "O 89 (Zn3) 3.60 4.46 4.78 4.48 4.95 0.56", "Zn 49 (4 O) 3.64 -13.6 -11.9 -12.0 -12.5 0.97", "O 118 (In2Zn) 3.71 4.35 3.93 3.55 4.18 0.62", "Ga 32 (4 O) 3.74 14.1 -13.6 -13.5 -14.0 0.80", "Zn 67 (4 O) 3.89 -11.9 9.6 9.9 10.0 0.57", "O 82 (In2Zn2) 3.93 2.94 3.26 3.13 3.43 0.15"]}, "run_times": ["r²SCAN ground state, with core levels and field gradients, in VASP, 2 runs (161 to 162 atoms): 465 to 556 s each on 16 vCPUs (Intel Xeon).", "LAK ground state, with core levels and field gradients, in VASP (161 atoms): 794 s on 16 vCPUs (AMD EPYC).", "HSE06 ground state, with core levels and field gradients, in VASP (161 atoms): 3,799 s on 16 vCPUs (AMD EPYC)."]}